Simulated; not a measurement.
{"material": "amorphous W₇₉Ta₂₁", "family": "amorphous metals", "design": {"base": "W", "second": "Ta", "second_percent": 21, "third": null, "third_percent": 0, "fourth": null, "fourth_percent": 0}, "nominal_atomic_percent": {"Ta": 21.0, "W": 79.0}, "method": "The learned potential PET-MAD-S 1.6 cooled 6 melts of about 99 atoms (starting temperature 3300 to 3700 K) at 27 to 260 K/ps, with its pressure corrected to DFT's, to 45% of their starting temperature, and then to 300 K in a few ps. r²SCAN then relaxed each glass's atoms and volume at 0 K. So fast a quench leaves more disorder than a real glass has, and the composition may really crystallise or unmix. VASP then calculated the cells in r²SCAN at one k-point, without spin. A cell counts as relaxed if no force is over 0.15 eV/Å. For the moduli, our DFT code relaxed the atoms of each cell further, to a tolerance of 0.01 eV/Å, in r²SCAN at one k-point, at VASP's volume and with spin treated as in VASP. In the cells that gave moduli, no atom moved by more than 0.03 Å. Our DFT code then relaxed the atoms again under each of six strains, at ±1%. A cell gives no moduli if an atom then moves by over 0.15 Å. The cells that stay elastic may be stiffer than the others. A standard error from two or three cells can be far too small. One k-point is coarse for a metal, so a finer mesh could move the moduli either way. The moduli are Voigt's averages, an upper bound. Neighbours are counted within the mean of their solid-angle shells, and their means are over the atoms. The mean bond length is over all those pairs. The check against measurements used each kind of bond's median instead, and not this mean. The formation energy is from the elements' crystals and molecules, whose runs had their own cutoff and k-meshes, with no correction.", "check_against_measurements": {"summary": "Against measurements on amorphous metals, this method's mean error, and its root-mean-square error in a change, were: density 3% high and 9% (31 cases); Young's modulus 9% low and 17% (58 cases, and 2 with no value). Over amorphous materials of all sorts, they were 1% high and 2% for 50 bond lengths, and 1% high and 13% for 53 coordination numbers. No formation energy or thermal conductivity was compared. Magnetisations were compared almost only for alloys rich in Fe, Co and Ni. The spins start parallel, so a dilute alloy can keep a moment here and really be no ferromagnet, as Co₄₅Y₅₅ did, with 0.12 T. Moduli for which DFT relaxed the atoms under strain, as here, weren't compared with measurements. In those that were, a learned potential proposed how the atoms shift, which relaxes them less fully, and so gives stiffer values. So this record's method is probably further below measured moduli, on average, than that comparison shows.", "properties": {"density": {"bar": "missed, with an error in a change of 9%, against a bar of 5.5% and 80% for predicting no change", "least_change_taken_as_resolved": "10%"}, "Young's modulus": {"bar": "unchecked", "least_change_taken_as_resolved": "22%"}}}, "caution": "Some of these results are doubtful; see the notes after them.", "density_g_per_cm3": {"mean": 17.966, "standard_error": 0.007, "cells": 5}, "youngs_modulus_gpa": {"mean": 180.208, "standard_error": 9.685, "cells": 3}, "mean_coordination": {"mean": 12.833, "standard_error": 0.028, "cells": 5}, "mean_bond_length_angstrom": {"mean": 2.94, "standard_error": 0.001, "cells": 5}, "formation_energy_ev_per_atom": {"mean": 0.344, "standard_error": 0.012, "cells": 5}, "reuss_lower_bound_on_youngs_modulus_gpa": 169.034, "neighbours": {"Ta": {"Ta": {"number": 2.75, "median_distance_angstrom": 3.02}, "W": {"number": 10.471, "median_distance_angstrom": 2.961}}, "W": {"Ta": {"number": 2.771, "median_distance_angstrom": 2.961}, "W": {"number": 9.959, "median_distance_angstrom": 2.88}}}, "notes_on_the_results": {"remarks": ["4 of the 6 melts showed Bragg peaks at first, and ended amorphous only when cooled again, faster.", "1 of the 6 melts ended with crystallites or stacked layers, and is left out.", "Cell 2 gave no elastic constants. An atom moved by over 0.15 Å under a strain of 1%, which doesn't count as elastic.", "Cell 4 gave no elastic constants. An atom moved by over 0.15 Å under a strain of 1%, which doesn't count as elastic."]}, "run_times": ["melt and quench on the learned potential PET-MAD-S 1.6, 6 runs (97 to 104 atoms): 6,702 to 12,772 s each on 4 vCPUs (AMD EPYC).", "tight r²SCAN relaxation in our DFT code, 5 runs (97 to 103 atoms): 28 to 88 s each on 16 vCPUs (AMD EPYC, Intel Xeon).", "r²SCAN relaxations in our DFT code at a strain of each sign, 23 runs (97 to 103 atoms): 51 to 151 s each on 16 vCPUs (AMD EPYC, Intel Xeon)."]}